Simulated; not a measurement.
{"formula": "ScIr2Si2", "space_group": "I4/mmm", "property": "Mössbauer parameters", "of": {"nucleus": "193Ir"}, "method": {"name": "r²SCAN", "program": "dft", "known_error": "These runs use's own PAW data, which differ from the ground state's."}, "notes": ["Spin–orbit coupling is left out, which can move the gradients at and beside Ir. In our tests it moved some heavy elements' by next to nothing, and Bi's in Bi₂Se₃ by over half."], "values": {"sites": {"Ir": {"isomer_shift_mm_per_s": -0.03, "quadrupole_splitting_mm_per_s": 0.33, "Vzz_1e21_V_per_m2": 2.14, "asymmetry": 0, "Vzz_axis": "along c"}}}, "structure": {"cell": {"a": 4.008, "c": 9.717}, "sites": [["Sc", "2a", 0, 0, 0], ["Ir", "4d", 0, 0.5, 0.25], ["Si", "4e", 0, 0, 0.3805]], "relaxed_in": "r²SCAN", "starting_structure": "a calculated one, made by putting other elements into a structure from the Materials Project or the Crystallography Open Database and relaxing it with the learned potential PET-OMat"}, "ground_state": {"method": "r²SCAN", "program": "dft", "energy_above_hull_meV_per_atom": 0, "magnetic_order": "none"}, "notes_on_the_results": {"notes": ["The parameters are for atoms at rest. Velocities are for the γ ray of 73 keV. The splitting has the sign of eQVzz, for the ground level's tabulated quadrupole moment Q of +751 mb (Stone, IAEA, INDC(NDS)-0833, 2021).", "At Ir, a coarser mesh of k-points changes the quadrupole splitting by 0.02 mm/s.", "By Löwdin's projections in the DFT code, Ir's d orbitals hold 8.13 electrons, and dxy + dx²−y² − (dxz + dyz)/2 − dz² is −0.15, with z along the axis of Vzz. These counts move charge from anions to cations, so they compare only between sites with like neighbours, and to about 0.03 electron. A positive imbalance makes Vzz more positive, but uneven p orbitals, which aren't counted, often outweigh it.", "The isomer shift is against Ir metal, from the density at the nucleus by a straight line that is fitted to the measured shifts of 7 sites. So few sites make the known error itself unsure, and five of them are complex ions, which we calculated in salts of our own choice."]}, "run_times": {"this_property": ["r²SCAN single point with electric field gradients (5 atoms, 4,800 k-points): 28 s on 4 vCPUs (Intel Xeon).", "r²SCAN single point with electric field gradients on a coarser k-mesh as a check (5 atoms, 3,087 k-points): 34 s on 4 vCPUs (Intel Xeon).", "r²SCAN single point (5 atoms, 1,125 k-points): 10 s on 4 vCPUs (AMD EPYC).", "Together these used 4.8 vCPU-minutes."]}}